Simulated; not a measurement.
{"material": "monolayer GaSe on Sc(0001)", "family": "contacts to monolayer semiconductors", "design": {"channel": "GaSe", "contact": "Sc", "face": null}, "system": "monolayer GaSe on Sc(0001)", "channel": "GaSe", "contact": "Sc", "contact_structure": "hcp", "contact_face": "(0001)", "method": "One unstrained sheet on a slab of the contact, relaxed in r²SCAN+rVV10 by our DFT code, with 0.1 eV of Gaussian smearing, from a structure that the learned potential PET-MAD had chosen and relaxed. The free sheet's HSE06 band edges, with spin–orbit shifts from r²SCAN in VASP, are placed by the electrostatic potential at the sheet's innermost atoms. The values are the cells' weighted mean.", "check_against_measurements": {"summary": "Against published spectra of 18 monolayers on clean conductors (such as those of Bruix et al.), hole barriers were 0.20 eV off (root mean square, and 0.64 at worst), and the change from one channel to another 0.13 eV off, while three monolayer transistors' electron barriers (Xing et al. and Liu et al.) were 0.16 to 0.63 eV under the calculated ones. The change from one contact to another is much less sure: in those spectra it was 0.23 eV off, no better than predicting no change (0.20), and in devices, mostly of thicker flakes that were calculated as one sheet, it was 0.34 eV off against 0.42, a gain that rests on one laboratory's series, with only 5 of 14 large calculated changes measured at half their size or more. One more measured contact gave no result, as its relaxation didn't settle. A later comparison, with one spectrum each of MoSSe, WSSe, PtTe₂, phosphorene, arsenene and PbI₂ (such as that of Sakano et al.), was worse: their hole barriers were 0.38 eV off (0.73 for phosphorene), and a change of channel 0.41 eV, against 0.73 for predicting none. Beyond those, only the dichalcogenides of Mo and W, PtSe₂, InSe and GaSe were compared. The other properties, the metallic compounds and most of the other contacts weren't.", "properties": {"electron barrier": {"bar": "missed, with an error of 0.23 eV in a change of contact in spectra, against 0.20 for predicting no change, though it met the bar in devices and, over all the spectra, for a change of channel", "least_change_taken_as_resolved": "0.45 eV"}, "hole barrier": {"bar": "missed, with an error of 0.23 eV in a change of contact in spectra, against 0.20 for predicting no change, though it met the bar in devices and, over all the spectra, for a change of channel", "least_change_taken_as_resolved": "0.45 eV"}}, "failed": {"a barrier's change between two contacts, against spectra": "an error in a change of 0.23 eV, against a bar of 0.40 and 0.20 for predicting no change, though it beat that against devices"}}, "limits": "This is an ideal, clean and static contact to an undoped sheet, unlike a metal that is evaporated straight onto one. The free sheet's edges are moved rigidly, which leaves out the contact's screening of the gap and the mixing of their states. Barriers read from transistors can be far lower. Only pure Fe, Co and Ni have spin, and no charge density wave is looked for, though a contact's free top layer can relax into one. The sheet can shift one thin slab's work function by up to about 0.3 eV.", "caution": "Some of these results are doubtful; see the notes after them.", "definitions": "The electron barrier is the sheet's conduction edge less the Fermi level, and the hole barrier the Fermi level less its valence edge. The spacing is between the two facing planes of atoms. The work of separation parts the two without letting either relax.", "free_sheet": {"structure": "GaSe type", "lattice_A": [3.75, 3.75], "ionisation_energy_eV": 6.312, "electron_affinity_eV": 3.324}, "values": {"electron_barrier_eV": 1.545, "hole_barrier_eV": 1.443, "work_function_of_slab_underside_eV": 3.693, "vacuum_level_change_on_adding_sheet_eV": 1.181, "rigid_work_of_separation_J_per_m2": 4.68, "spacing_between_outer_planes_A": 1.981}, "cells": [{"contact_thickness": "4 planes", "contact_strains": [-0.0036, -0.0036], "area_A2": 85.26, "weight": 0.5, "values": {"electron_barrier_eV": 1.618, "hole_barrier_eV": 1.37, "work_function_of_slab_underside_eV": 3.685, "vacuum_level_change_on_adding_sheet_eV": 1.27, "rigid_work_of_separation_J_per_m2": 4.777, "spacing_between_outer_planes_A": 1.976}, "largest_force_eV_per_A": 0.033, "structure_from_learned_potential": {"cell_A": [[-1.875, 9.743, 0.0], [-7.5, -6.496, 0.0], [0.0, 0.0, 29.598]], "symbols": ["Ga", "Ga", "Se", "Se", "Ga", "Ga", "Se", "Se", "Ga", "Ga", "Se", "Se", "Ga", "Ga", "Se", "Se", "Ga", "Ga", "Se", "Se", "Ga", "Ga", "Se", "Se", "Ga", "Ga", "Se", "Se", "Sc", "Sc", "Sc", "Sc", "Sc", "Sc", "Sc", "Sc", "Sc", "Sc", "Sc", "Sc", "Sc", "Sc", "Sc", "Sc", "Sc", "Sc", "Sc", "Sc", "Sc", "Sc", "Sc", "Sc", "Sc", "Sc", "Sc", "Sc", "Sc", "Sc", "Sc", "Sc", "Sc", "Sc", "Sc", "Sc"], "positions_A": [[-9.062, 2.719, 21.298], [-9.263, 1.863, 19.065], [-9.053, 5.033, 22.089], [-9.389, 3.7, 17.523], [-10.959, 6.146, 20.969], [-11.095, 7.206, 18.732], [-10.812, 8.235, 22.32], [-11.758, 6.143, 16.589], [-7.159, 5.876, 20.782], [-7.525, 5.114, 18.33], [-7.125, 8.116, 21.857], [-8.104, 6.781, 16.612], [-9.032, 9.378, 20.98], [-9.964, 9.43, 18.731], [-8.896, 11.463, 22.304], [-8.976, 10.212, 16.586], [-3.374, 6.17, 21.356], [-3.36, 6.3, 18.866], [-3.45, 8.29, 22.598], [-3.164, 6.423, 16.313], [-5.126, 9.338, 21.085], [-4.379, 8.679, 18.841], [-5.27, 11.516, 22.189], [-5.385, 9.166, 16.631], [-7.15, 12.576, 20.982], [-6.255, 13.576, 18.837], [-7.24, 14.731, 22.209], [-7.686, 13.652, 16.751], [-1.214, 6.485, 14.594], [-3.794, 4.343, 14.856], [-0.563, 3.222, 14.702], [-6.296, 2.176, 14.737], [-3.07, 1.132, 14.72], [-0.013, -0.088, 14.835], [-5.592, -1.035, 14.937], [-4.469, 7.699, 14.577], [-6.881, 5.396, 14.706], [-7.5, -1.444, 12.139], [-2.5, 2.887, 12.139], [-6.875, -4.691, 12.139], [-5.0, 0.722, 12.139], [-1.875, -0.361, 12.139], [-8.126, 1.804, 12.139], [-4.375, -2.526, 12.139], [-3.125, 6.135, 12.139], [-5.625, 3.97, 12.139], [-1.25, 6.496, 9.535], [-3.75, 4.33, 9.535], [-0.625, 3.248, 9.535], [-6.25, 2.165, 9.535], [-3.125, 1.083, 9.535], [0.0, 0.0, 9.535], [-5.625, -1.083, 9.535], [-4.375, 7.578, 9.535], [-6.875, 5.413, 9.535], [-7.5, -1.444, 7.0], [-2.5, 2.887, 7.0], [-6.875, -4.691, 7.0], [-5.0, 0.722, 7.0], [-1.875, -0.361, 7.0], [-8.126, 1.804, 7.0], [-4.375, -2.526, 7.0], [-3.125, 6.135, 7.0], [-5.625, 3.97, 7.0]]}, "structure_after_dft": {"cell_A": [[-1.875, 9.743, 0.0], [-7.5, -6.496, 0.0], [0.0, 0.0, 29.598]], "symbols": ["Ga", "Ga", "Se", "Se", "Ga", "Ga", "Se", "Se", "Ga", "Ga", "Se", "Se", "Ga", "Ga", "Se", "Se", "Ga", "Ga", "Se", "Se", "Ga", "Ga", "Se", "Se", "Ga", "Ga", "Se", "Se", "Sc", "Sc", "Sc", "Sc", "Sc", "Sc", "Sc", "Sc", "Sc", "Sc", "Sc", "Sc", "Sc", "Sc", "Sc", "Sc", "Sc", "Sc", "Sc", "Sc", "Sc", "Sc", "Sc", "Sc", "Sc", "Sc", "Sc", "Sc", "Sc", "Sc", "Sc", "Sc", "Sc", "Sc", "Sc", "Sc"], "positions_A": [[-9.106, 2.654, 21.331], [-9.26, 1.82, 19.084], [-9.065, 4.977, 22.067], [-9.301, 3.659, 17.546], [-10.963, 6.078, 20.951], [-11.202, 7.109, 18.728], [-10.869, 8.178, 22.32], [-11.684, 6.079, 16.51], [-7.17, 5.843, 20.761], [-7.469, 5.115, 18.33], [-7.172, 8.079, 21.804], [-8.1, 6.801, 16.659], [-9.1, 9.318, 20.974], [-10.049, 9.326, 18.732], [-8.922, 11.408, 22.281], [-8.978, 10.195, 16.65], [-3.416, 6.14, 21.365], [-3.391, 6.287, 18.875], [-3.517, 8.263, 22.602], [-3.139, 6.393, 16.297], [-5.188, 9.306, 21.034], [-4.331, 8.703, 18.83], [-5.321, 11.472, 22.13], [-5.331, 9.147, 16.618], [-7.204, 12.562, 20.954], [-6.297, 13.562, 18.859], [-7.28, 14.704, 22.216], [-7.61, 13.666, 16.709], [-1.184, 6.493, 14.606], [-3.767, 4.34, 14.814], [-0.517, 3.236, 14.671], [-6.316, 2.149, 14.785], [-3.112, 1.123, 14.685], [-0.03, -0.045, 14.826], [-5.582, -1.035, 14.949], [-4.451, 7.686, 14.561], [-6.888, 5.412, 14.732], [-7.5, -1.444, 12.141], [-2.5, 2.887, 12.141], [-6.875, -4.691, 12.141], [-5.0, 0.722, 12.141], [-1.875, -0.361, 12.141], [-8.126, 1.804, 12.141], [-4.375, -2.526, 12.141], [-3.125, 6.135, 12.141], [-5.625, 3.97, 12.141], [-1.25, 6.496, 9.548], [-3.75, 4.33, 9.548], [-0.625, 3.248, 9.548], [-6.25, 2.165, 9.548], [-3.125, 1.083, 9.548], [0.0, 0.0, 9.548], [-5.625, -1.083, 9.548], [-4.375, 7.578, 9.548], [-6.875, 5.413, 9.548], [-7.5, -1.444, 7.013], [-2.5, 2.887, 7.013], [-6.875, -4.691, 7.013], [-5.0, 0.722, 7.013], [-1.875, -0.361, 7.013], [-8.126, 1.804, 7.013], [-4.375, -2.526, 7.013], [-3.125, 6.135, 7.013], [-5.625, 3.97, 7.013]]}}, {"contact_thickness": "5 planes", "contact_strains": [-0.0036, -0.0036], "area_A2": 85.26, "weight": 0.5, "values": {"electron_barrier_eV": 1.472, "hole_barrier_eV": 1.516, "work_function_of_slab_underside_eV": 3.702, "vacuum_level_change_on_adding_sheet_eV": 1.092, "rigid_work_of_separation_J_per_m2": 4.583, "spacing_between_outer_planes_A": 1.986}, "largest_force_eV_per_A": 0.035, "structure_from_learned_potential": {"cell_A": [[-1.875, 9.743, 0.0], [-7.5, -6.496, 0.0], [0.0, 0.0, 32.094]], "symbols": ["Ga", "Ga", "Se", "Se", "Ga", "Ga", "Se", "Se", "Ga", "Ga", "Se", "Se", "Ga", "Ga", "Se", "Se", "Ga", "Ga", "Se", "Se", "Ga", "Ga", "Se", "Se", "Ga", "Ga", "Se", "Se", "Sc", "Sc", "Sc", "Sc", "Sc", "Sc", "Sc", "Sc", "Sc", "Sc", "Sc", "Sc", "Sc", "Sc", "Sc", "Sc", "Sc", "Sc", "Sc", "Sc", "Sc", "Sc", "Sc", "Sc", "Sc", "Sc", "Sc", "Sc", "Sc", "Sc", "Sc", "Sc", "Sc", "Sc", "Sc", "Sc", "Sc", "Sc", "Sc", "Sc", "Sc", "Sc", "Sc", "Sc", "Sc"], "positions_A": [[-14.618, -0.03, 23.475], [-15.015, 0.736, 21.187], [-14.798, 2.055, 24.898], [-13.528, 0.854, 19.158], [-16.596, 3.244, 23.676], [-15.756, 3.059, 21.391], [-16.636, 5.449, 24.704], [-16.033, 3.537, 18.994], [-12.805, 3.241, 24.035], [-13.267, 3.062, 21.645], [-12.784, 5.529, 24.885], [-12.509, 4.557, 19.916], [-14.635, 6.428, 23.481], [-15.453, 5.618, 21.303], [-14.657, 8.618, 24.628], [-14.984, 7.017, 19.146], [-9.277, 3.092, 23.564], [-8.557, 2.942, 21.058], [-9.085, 5.34, 24.524], [-8.891, 5.208, 19.75], [-10.983, 6.394, 23.439], [-10.986, 6.076, 20.961], [-11.006, 8.563, 24.576], [-11.314, 7.82, 19.302], [-12.821, 9.852, 23.535], [-13.025, 11.424, 21.651], [-12.789, 11.844, 25.094], [-11.87, 11.318, 19.361], [-1.294, 6.464, 17.525], [-3.723, 4.248, 17.373], [-0.628, 3.188, 17.388], [-6.273, 2.13, 17.204], [-3.172, 1.078, 17.312], [-0.05, 0.059, 17.395], [-5.569, -1.159, 17.235], [-4.305, 7.608, 17.278], [-6.922, 5.391, 17.55], [-7.5, -1.444, 14.776], [-2.5, 2.887, 14.776], [-6.875, -4.691, 14.776], [-5.0, 0.722, 14.776], [-1.875, -0.361, 14.776], [-8.126, 1.804, 14.776], [-4.375, -2.526, 14.776], [-3.125, 6.135, 14.776], [-5.625, 3.97, 14.776], [-1.25, 6.496, 12.151], [-3.75, 4.33, 12.151], [-0.625, 3.248, 12.151], [-6.25, 2.165, 12.151], [-3.125, 1.083, 12.151], [0.0, 0.0, 12.151], [-5.625, -1.083, 12.151], [-4.375, 7.578, 12.151], [-6.875, 5.413, 12.151], [-7.5, -1.444, 9.534], [-2.5, 2.887, 9.534], [-6.875, -4.691, 9.534], [-5.0, 0.722, 9.534], [-1.875, -0.361, 9.534], [-8.126, 1.804, 9.534], [-4.375, -2.526, 9.534], [-3.125, 6.135, 9.534], [-5.625, 3.97, 9.534], [-1.25, 6.496, 7.0], [-3.75, 4.33, 7.0], [-0.625, 3.248, 7.0], [-6.25, 2.165, 7.0], [-3.125, 1.083, 7.0], [0.0, 0.0, 7.0], [-5.625, -1.083, 7.0], [-4.375, 7.578, 7.0], [-6.875, 5.413, 7.0]]}, "structure_after_dft": {"cell_A": [[-1.875, 9.743, 0.0], [-7.5, -6.496, 0.0], [0.0, 0.0, 32.094]], "symbols": ["Ga", "Ga", "Se", "Se", "Ga", "Ga", "Se", "Se", "Ga", "Ga", "Se", "Se", "Ga", "Ga", "Se", "Se", "Ga", "Ga", "Se", "Se", "Ga", "Ga", "Se", "Se", "Ga", "Ga", "Se", "Se", "Sc", "Sc", "Sc", "Sc", "Sc", "Sc", "Sc", "Sc", "Sc", "Sc", "Sc", "Sc", "Sc", "Sc", "Sc", "Sc", "Sc", "Sc", "Sc", "Sc", "Sc", "Sc", "Sc", "Sc", "Sc", "Sc", "Sc", "Sc", "Sc", "Sc", "Sc", "Sc", "Sc", "Sc", "Sc", "Sc", "Sc", "Sc", "Sc", "Sc", "Sc", "Sc", "Sc", "Sc", "Sc"], "positions_A": [[-14.486, 0.269, 23.538], [-14.245, 1.275, 21.341], [-14.607, 2.37, 24.892], [-13.603, 0.904, 19.025], [-16.407, 3.483, 23.601], [-15.492, 3.469, 21.369], [-16.508, 5.632, 24.763], [-15.935, 3.574, 18.998], [-12.634, 3.556, 23.979], [-12.988, 3.491, 21.611], [-12.652, 5.834, 24.798], [-12.06, 4.53, 19.711], [-14.613, 6.734, 23.542], [-15.341, 6.003, 21.336], [-14.57, 8.884, 24.731], [-14.817, 6.983, 19.129], [-9.092, 3.324, 23.526], [-8.444, 3.083, 21.113], [-8.934, 5.615, 24.47], [-8.699, 5.195, 19.607], [-10.834, 6.62, 23.314], [-10.705, 6.222, 20.84], [-10.832, 8.796, 24.47], [-11.341, 7.964, 19.277], [-12.721, 10.056, 23.593], [-13.385, 11.11, 21.486], [-12.656, 12.114, 25.043], [-11.781, 11.323, 19.56], [-1.199, 6.517, 17.476], [-3.687, 4.311, 17.291], [-0.651, 3.267, 17.416], [-6.277, 2.191, 17.19], [-3.209, 1.054, 17.194], [-0.161, 0.137, 17.582], [-5.595, -1.132, 17.123], [-4.207, 7.634, 17.3], [-6.877, 5.37, 17.523], [-7.5, -1.444, 14.758], [-2.5, 2.887, 14.758], [-6.875, -4.691, 14.758], [-5.0, 0.722, 14.758], [-1.875, -0.361, 14.758], [-8.126, 1.804, 14.758], [-4.375, -2.526, 14.758], [-3.125, 6.135, 14.758], [-5.625, 3.97, 14.758], [-1.25, 6.496, 12.184], [-3.75, 4.33, 12.184], [-0.625, 3.248, 12.184], [-6.25, 2.165, 12.184], [-3.125, 1.083, 12.184], [0.0, 0.0, 12.184], [-5.625, -1.083, 12.184], [-4.375, 7.578, 12.184], [-6.875, 5.413, 12.184], [-7.5, -1.444, 9.568], [-2.5, 2.887, 9.568], [-6.875, -4.691, 9.568], [-5.0, 0.722, 9.568], [-1.875, -0.361, 9.568], [-8.126, 1.804, 9.568], [-4.375, -2.526, 9.568], [-3.125, 6.135, 9.568], [-5.625, 3.97, 9.568], [-1.25, 6.496, 7.032], [-3.75, 4.33, 7.032], [-0.625, 3.248, 7.032], [-6.25, 2.165, 7.032], [-3.125, 1.083, 7.032], [0.0, 0.0, 7.032], [-5.625, -1.083, 7.032], [-4.375, 7.578, 7.032], [-6.875, 5.413, 7.032]]}}], "notes_on_the_results": {"notes": ["in the first cell, the atoms of the sheet's lowest plane lie from 1.56 to 2.81 Å over the contact's top plane, and the barriers are means over places that differ by up to 0.53 eV", "in the second cell, the atoms of the sheet's lowest plane lie from 1.65 to 2.37 Å over the contact's top plane, and the barriers are means over places that differ by up to 0.52 eV", "a bond in the sheet has changed by over 10%, so the barriers only say where the free sheet's edges would lie"]}, "run_times": ["starting structure from the learned potential PET-MAD, 2 runs (64 to 73 atoms): 75 to 76 s each on 16 vCPUs (Intel Xeon).", "r²SCAN+rVV10 relaxation in our DFT code, 2 runs (64 to 73 atoms): 589 to 1,576 s each on 16 vCPUs (AMD EPYC, Intel Xeon).", "r²SCAN+rVV10 single point in our DFT code (64 atoms): 294 s on 16 vCPUs (Intel Xeon).", "r²SCAN+rVV10 single points on the whole and its two parts in our DFT code, 2 runs (64 to 73 atoms): 156 to 266 s each on 16 vCPUs (AMD EPYC, Intel Xeon).", "r²SCAN+rVV10 single point in our DFT code (73 atoms): 120 s on 60 vCPUs (AMD EPYC)."]}